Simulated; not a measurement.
{"molecule": "SiH3(vinyl)", "what": "The cross section and rate for the ionisation of vinylsilane by electrons, with its polarisability, in the gas", "formula": "C2H6Si", "ligands": {"vinyl": "vinyl"}, "about": "Each species is calculated as one molecule in vacuum, in its lowest form found. Molecules are chosen to fill series, and some have never been made.", "series": ["The ions of MH3(vinyl), in the gas", "The ions of Si(vinyl)X3, in the gas", "The ions of SiH3X, in the gas", "The ions of SiHₙ(vinyl), in the gas", "The ions of SiH₄₋ₙ(vinyl)ₙ, in the gas"], "method": {"structure": "The lowest form found of the neutral, a singlet, from starts that the learned potential OrbMol-v2 proposed. It was relaxed in ωB97X-D3(BJ), in PySCF.", "cross_section": "The binary-encounter-Bethe (BEB) model of Kim and Rudd (Phys. Rev. A 50, 3954), a formula with no fitted constant, on the binding and kinetic energies of Hartree–Fock orbitals from PySCF 2.15.1. Those are in def2-TZVP. The level with the largest share (100%) of the orbital that ωB97X-D3(BJ)'s ion lacks is moved to ωB97M-V's vertical ionisation energy, as is any that lies above that, and the others keep Hartree–Fock's energies, which are often too deep. The rates depend strongly on those levels, so they're rougher than the peak. It's the total over all the ions that a collision gives, but leaves out excitation followed by autoionisation. Orbitals of like energies are listed together. Atoms beyond Ne have that basis uncontracted, and SBKJC core potentials, after Huo and Kim (Chem. Phys. Lett. 319, 576). Ionisation from those cores is left out.", "on_G₀W₀'s_levels": "The same sum, on ωB97X-D3(BJ)'s orbitals in that basis, with their binding energies from PySCF's G₀W₀ (density-fitted, by analytic continuation), and with no level moved. Each estimates a band of the photoelectron spectrum, without spin–orbit coupling, though beyond about 20 eV a real band often breaks up into satellites. Levels that DFT puts deeper than 40 eV only keep DFT's energies, and are marked so. A level's make-up is Löwdin's, in the free atoms' orbitals.", "dipole_and_polarisability": "ωB97M-V without its VV10 term, in PySCF, with all electrons in x2c-TZVPPall and diffuse functions. The polarisability is the electronic part alone, from the dipole in small static fields."}, "checks_against_measurements": ["On 13 measured peak cross sections of main-group molecules (etchants, CO2 and halides of Si, Ga, Ge and Sn), BEB on Hartree–Fock's levels is off by a mean of 1.54 Å² (20.6%), and it misses the limits that were set beforehand (20% in values, 50% in their differences, and 85% of those with the right sign). Its mean signed error is -9.8%, and its largest is 3.71 Å². Its differences between related molecules are 38% off, and 10 of the 11 that are clearly not zero have the right sign. On those 13, BEB on G₀W₀'s levels is off by 22.7%, and misses the limits too. On 7 more (alcohols, oxides of nitrogen and C2H2), which are too few to judge, the two are off by 12.5% and 20.6%, or 16.1% and 19.5% with a rough value for SiMe4.", "The rates, and the cross sections away from the peak, aren't checked.", "On 240 measured photoelectron bands up to 20 eV, of 50 small closed-shell molecules with no metal (matched in order), G₀W₀ is off by a mean of 0.24 eV (1.6%) and at most 1.0 eV, which passes the limit of 3% that was set beforehand. On 58 measured first bands of closed shells, many with heavy atoms, G₀W₀ is off by a mean of 0.15 eV (1.3%) and at most 0.5 eV, which passes the limit of 3% that was set beforehand. Radicals' aren't checked.", "On 16 measured polarisabilities (of hydrides, halides, three metallocenes and OsO4), ωB97M-V is off by a mean of 0.31 Å³ (3.6%), which passes the limit of 6% that was set beforehand, as do its trends. It had no case like this one, so this counts as unchecked."], "vertical_ionisation_energy_eV": {"ωB97M-V": 10.28, "PBE0-D3(BJ)": 10.15, "r²SCAN-D4": 10.06, "B2GP-PLYP-D3(BJ)": 10.34, "CCSD(T)": 10.52}, "Hartree–Fock_orbitals_[binding_eV,kinetic_eV,electrons]": [[10.4, 25.5, 2, "moved to the ionisation energy"], [12.4, 27.4, 2], [13.1, 15.1, 4], [15.4, 30.4, 2], [17.1, 26.6, 2], [19.2, 16.8, 2], [21.7, 29.1, 2], [28.3, 40.0, 2], [305.7, 435.9, 4]], "BEB_cross_section_Å²": {"12 eV": 0.244, "15 eV": 1.24, "20 eV": 3.33, "30 eV": 6.39, "50 eV": 8.65, "70 eV": 8.97, "100 eV": 8.55, "200 eV": 6.55, "500 eV": 3.73, "1000 eV": 2.24}, "its_peak": {"eV": 68, "Å²": 8.97}, "BEB_rate_coefficient_for_Maxwellian_electrons_m³_per_s": {"kT = 2 eV": {"value": 1.8e-16, "with_the_methods'_highest_and_lowest_ionisation_energies": [1.7e-16, 2e-16]}, "kT = 3 eV": {"value": 1.7e-15, "with_the_methods'_highest_and_lowest_ionisation_energies": [1.6e-15, 1.8e-15]}, "kT = 5 eV": {"value": 1.2e-14, "with_the_methods'_highest_and_lowest_ionisation_energies": [1.1e-14, 1.2e-14]}, "kT = 10 eV": {"value": 6.3e-14, "with_the_methods'_highest_and_lowest_ionisation_energies": [6.2e-14, 6.4e-14]}}, "on_G₀W₀'s_levels": {"G₀W₀_levels_[binding_eV,kinetic_eV,electrons,make-up]": [[10.5, 26.8, 2, "84% C 2p"], [11.7, 27.8, 2, "49% C 2p, 30% H 1s"], [12.7, 15.6, 4, "54% H 1s, 35% Si 3p"], [14.4, 31.2, 2, "59% C 2p, 29% H 1s"], [15.9, 26.7, 2, "58% C 2p, 30% H 1s"], [17.8, 18.8, 2, "37% H 1s, 29% C 2p"], [19.6, 27.8, 2, "29% H 1s, 27% C 2s"], [24.5, 40.4, 2, "65% C 2s"], [279.7, 435.4, 4, "99% C 1s", "DFT's"]], "BEB_cross_section_Å²": {"12 eV": 0.22, "15 eV": 1.42, "20 eV": 3.76, "30 eV": 7.07, "50 eV": 9.38, "70 eV": 9.67, "100 eV": 9.17, "200 eV": 6.99, "500 eV": 3.97, "1000 eV": 2.37}, "its_peak": {"eV": 66, "Å²": 9.68}, "BEB_rate_coefficient_for_Maxwellian_electrons_m³_per_s": {"kT = 2 eV": 2e-16, "kT = 3 eV": 1.8e-15, "kT = 5 eV": 1.3e-14, "kT = 10 eV": 7e-14}, "agreement": "Its first level, at 10.52 eV, is 2% above ωB97M-V's vertical ionisation energy. Its peak is 8% above that on Hartree–Fock's levels, and its rate at kT = 3 eV is 11% above theirs."}, "in_ωB97M-V": {"dipole_moment_D": 0.74, "mean_polarisability_Å³": 8.1}, "atoms_in_ωB97X-D3(BJ)_Å": "Si 0.000 0.000 0.000; H -0.181 1.124 -0.954; H -0.336 0.460 1.371; H 1.428 -0.407 -0.046; C -2.031 -1.901 0.398; C -1.111 -1.428 -0.439; H -2.178 -1.471 1.385; H -2.678 -2.735 0.137; H -1.013 -1.902 -1.415", "run_times": ["ωB97X-D3(BJ) relaxations of a neutral species, with its vibrations, and its single points in four functionals and with spin–orbit coupling, and its ions at that structure, its Hartree–Fock orbitals and its dipole in small fields, in PySCF (9 atoms): 192 s on 4 vCPUs (AMD EPYC).", "ωB97X-D3(BJ) single points of a neutral and its cation, with the neutral's Hartree–Fock orbitals and G0W0 levels, in PySCF (9 atoms): 36 s on 4 vCPUs (AMD EPYC)."]}